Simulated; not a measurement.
{"formula": "UAu2Si2", "space_group": "P4/nmm", "property": "band gap", "method": {"name": "HSE06, without phonons or spin–orbit coupling", "program": "dft", "known_error": "In our tests HSE06 closed several narrow gaps, of up to 0.3 eV, and an optical one of 0.75 eV. A zero can also be false where the real crystal has a lower symmetry."}, "notes": ["The remaining notes are on the crystal's structure and ground state.", "A real form can lie above another if it is made at high pressure or temperature. DFT can also misrank two forms, as r²SCAN puts rutile above anatase, and hcp Co above bcc.", "A partly filled 5f shell has several states in r²SCAN, and a calculation can end in one that is up to 0.1 eV per atom above the lowest, with another gap and another ranking of the magnetic orders. In our tests, r²SCAN's volumes for metals with moments on uranium ran from 4% too small to 7% too large.", "DFT can miss strong correlation in the 5f bands of uranium, so the real states at the Fermi level may be quite different.", "r²SCAN can give a metal moments that are too large, or that the real one lacks, and can choose the wrong order."], "caution": "Some of these results are doubtful; see the notes after them.", "values": {"band_gap_eV": 0.0}, "measured": ["Measured on UAu2Si2 (I4/mmm): band gap 0 eV (a metal, no gap)."], "structure": {"origin_choice": 2, "cell": {"a": 4.429, "c": 9.698}, "sites": [["U", "2c", 0.25, 0.25, 0.2566], ["Au", "2a", 0.75, 0.25, 0], ["Au", "2c", 0.25, 0.25, 0.6195], ["Si", "2b", 0.75, 0.25, 0.5], ["Si", "2c", 0.25, 0.25, 0.8689]], "relaxed_in": "r²SCAN", "starting_structure": "a calculated one from the Materials Project"}, "ground_state": {"method": "r²SCAN", "program": "dft", "energy_above_hull_meV_per_atom": 40, "band_gap_eV": 0.0, "band_gap_with_spin_orbit_eV": 0.0, "magnetic_order": "antiferromagnetic"}, "notes_on_the_results": {"notes": ["HSE06's state is the lower of two that were found with the d or f orbitals filled differently, by 6 meV per atom.", "The remaining notes are on the crystal's structure and ground state.", "The crystal lies 40 meV per atom above another structure of this formula, one from the Materials Project in space group I4/mmm.", "The ground state's moments on uranium are the spins alone, without the orbital moments that spin–orbit coupling brings. The real moments on uranium, and their order, may be quite different, and in many such metals they vanish."]}, "run_times": {"this_property": ["HSE06 single point with band energies, 2 runs (20 atoms, 54 k-points, bands at 18 k-points, spin-polarised): 15 to 17 min each on 32 vCPUs (AMD EPYC).", "PBEsol+U single point, 4 runs (20 atoms, 8 k-points, spin-polarised): 20 to 78 s each on 4 vCPUs (AMD EPYC), summing to 2.5 min.", "PBEsol+U search for the lowest filling of the orbitals (20 atoms, 8 k-points, spin-polarised, light settings): 37 s on 4 vCPUs (AMD EPYC).", "Together these used 17 vCPU-hours."]}}